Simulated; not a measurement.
{"formula": "Ge5SeS4", "space_group": "C2/m", "property": "electronic permittivity and Born charges", "method": {"name": "HSE06 perturbation theory, with the ions held, on the structure from r²SCAN", "program": "dft", "known_error": "In our tests of HSE06 on 19 crystals without moments, the electronic permittivity was typically 2% from the measured one, and at worst 35% too low."}, "notes": ["HSE06, or a U, can also open a gap in a crystal that is really a metal, and an insulator's response then doesn't apply to it.", "The structure's stability wasn't tested in HSE06."], "caution": "Some of these results are doubtful; see the notes after them.", "values": {"electronic_permittivity": null, "refractive_index": null, "principal_refractive_indices": null, "birefringence": null, "reflectance_below_the_gap": null, "electronic_polarisability_Å3_per_formula_unit": null, "electronic_permittivity_tensor": null, "born_charges_e": null}, "structure": {"cell": {"a": 12.755, "b": 3.851, "c": 9.456, "beta": 119.45}, "sites": [["Ge", "2a", 0, 0, 0], ["Ge", "4i", 0.2046, 0, 0.8021], ["Ge", "4i", 0.4024, 0, 0.614], ["Se", "2c", 0, 0, 0.5], ["S", "4i", 0.1998, 0, 0.2923], ["S", "4i", 0.4049, 0, 0.105]], "relaxed_in": "r²SCAN", "starting_structure": "a calculated one from the Alexandria database"}, "ground_state": {"method": "r²SCAN", "program": "dft", "energy_above_hull_meV_per_atom": 156, "magnetic_order": "none"}, "notes_on_the_results": {"notes": ["The numbers that follow are only as calculated, and are too unsure to count as results. The response to a field didn't converge with the k-points of our usual mesh, and no finer one was run. In HSE06 the least direct gap is under our limit of 0.3 eV, below which the response to a field may not be converged.", "Electronic permittivity ε∞, with the ions held: 25.02 along b, and from 26.17 to 28.64 in the plane of a and c, with a mean of 26.61. Well below the gap and above the vibrations, the mean gives a refractive index of 5.159, and the birefringence is 0.350.", "Born charges in e, as means over directions: Ge1 +5.64 (principal values +5.04, +5.81 and +6.06), Ge2 +6.00 (principal values +5.30, +6.14 and +6.57), Ge3 +5.82 (principal values +5.13, +5.82 and +6.52), Se −5.77 (principal values −6.11, −6.07 and −5.14), S1 −5.86 (principal values −7.07, −5.36 and −5.15), S2 −5.90.", "The crystal has no gap in r²SCAN, and a separate run found one of 0.14 eV in HSE06.", "Where the gap without exact exchange is narrow or closed, as it is here, HSE06's electronic permittivity can be far off.", "The remaining notes are on the crystal's structure and ground state.", "The ground state's bands, in r²SCAN, touch or overlap only slightly, and that functional can close a real gap."]}, "run_times": {"this_property": ["HSE06 single point (10 atoms, 48 k-points): 22 s on 16 vCPUs (AMD EPYC).", "HSE06 DFPT permittivity and Born charges with their ground state (10 atoms, 48 k-points): 30 min on 16 vCPUs (AMD EPYC).", "Together these used 8.2 vCPU-hours."]}}